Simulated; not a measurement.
{"formula": "CsGaH4", "space_group": "Pnma", "property": "elastic stiffness", "method": {"name": "r²SCAN, from the stresses under strains of about 1% with the atoms relaxed, at 0 K", "program": "dft", "known_error": "In our tests of r²SCAN on semiconductors and insulators without moments, the bulk modulus was typically 6% from the measured one (167 crystals), and the shear modulus 4%, mostly too high (57)."}, "notes": ["The constants are the independent ones, in Voigt's notation, with x along a and y in the plane of a and b.", "The first three moduli are a polycrystal's, as Hill's means of Reuss's and Voigt's bounds, and they give the sound speeds and the Debye temperature. The hydrostatic bulk modulus is a single crystal's, in the limit of zero pressure. The minimum conductivity is Cahill's estimate of what vibrations alone would carry in the same solid fully disordered, at high temperature, and isn't the crystal's.", "An elastically stable crystal can still have unstable vibrations.", "The remaining notes are on the crystal's structure and ground state.", "The gap in r²SCAN is typically 20 to 30% too narrow, by our tests."], "structure": {"cell": {"a": 9.974, "b": 5.839, "c": 7.95}, "sites": [["Cs", "4c", 0.1966, 0.25, 0.1517], ["Ga", "4c", 0.0405, 0.25, 0.704], ["H", "4c", 0.1323, 0.25, 0.5416], ["H", "4c", 0.3853, 0.25, 0.8385], ["H", "8d", 0.0735, 0.0298, 0.815]], "relaxed_in": "r²SCAN", "starting_structure": "a calculated one from the Open Quantum Materials Database"}, "values": {"bulk_modulus_GPa": 9.4, "shear_modulus_GPa": 5.0, "young_modulus_GPa": 12.7, "poisson_ratio": 0.28, "elastically_stable": true, "elastic_constants_GPa": {"C11": 15.5, "C12": 7.1, "C13": 6.3, "C22": 14.7, "C23": 5.0, "C33": 18.1, "C44": 3.3, "C55": 4.4, "C66": 8.8}, "density_g_per_cm3": 2.96, "hydrostatic_bulk_modulus_GPa": 9.4, "bulk_modulus_bounds_GPa": [9.4, 9.4], "shear_modulus_bounds_GPa": [4.7, 5.3], "universal_anisotropy_index": 0.66, "bulk_over_shear_modulus": 1.89, "young_moduli_along_x_y_z_GPa": [11.2, 11.2, 15.1], "linear_compressibilities_along_x_y_z_per_TPa": [32.3, 41.3, 32.6], "longitudinal_sound_speed_km_per_s": 2.33, "transverse_sound_speed_km_per_s": 1.3, "mean_sound_speed_km_per_s": 1.44, "debye_temperature_K": 160, "minimum_lattice_thermal_conductivity_W_per_m_K": 0.38}, "ground_state": {"method": "r²SCAN", "program": "dft", "energy_above_hull_meV_per_atom": 0, "magnetic_order": "none"}, "run_times": {"this_property": ["r²SCAN relaxation in a fixed cell for the elastic constants, 7 runs (24 atoms, 54 k-points): from 7 s (1 step) to 26 s (7 steps) on 16 vCPUs (AMD EPYC), summing to 2.1 min."]}}